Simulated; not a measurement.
{"formula": "ScZr5Zn4", "space_group": "P4/mmm", "property": "relaxed structure and formation energy", "method": {"name": "r²SCAN", "program": "dft", "known_error": "On alloys and other crystals with few anions or none in our tests, it missed measured formation enthalpies by 0.05 eV per atom and volumes by 1.5% on average. Its competing phases and elements may have used any of our builds. Put on one zero, their energies agreed within 0.13 meV per atom in nine of ten, but about one magnetic run in fifty ended in another state."}, "notes": ["A learned potential took the relaxation's first steps, and DFT finished it. No distortion of lower symmetry was looked for, except any that an order of spins or orbitals brings, so the crystal may be unstable against one.", "The hull is built from a list of measured and predicted phases of these elements, in the same method. Most of those were relaxed by a learned potential and then loosely by DFT, which in a few left the potential's cell as it was.", "In our tests the cohesive energies of 22 transition metals missed by 0.4 eV per atom on average, and a compound carries its elements' errors in proportion.", "The states at the Fermi level are averaged over about 0.1 eV.", "A label such as Zr1 counts that element's sites, in the structure's order.", "The formation energy is relative to hcp Sc (ferromagnetic in r²SCAN, unlike the real metal; the moments lower that metal by about 40 meV per Sc atom), ω-Zr (lower in r²SCAN than its usual form) and hcp Zn.", "Our list of phases has no other structure of this formula, so none was compared."], "caution": "Some of these results are doubtful; see the notes after them.", "values": {"formation_energy_eV_per_atom": -0.228, "energy_above_hull_meV_per_atom": 47, "cohesive_energy_eV_per_atom": 4.06, "band_gap_eV": 0.0, "states_at_fermi_level_per_eV_per_atom": 0.45, "unenhanced_sommerfeld_coefficient_mJ_per_K2_per_mol_of_atoms": 1.05, "density_g_per_cm3": 6.49, "volume_Å3_per_atom": 19.52, "magnetic_order": "ferromagnetic", "kind_of_order_is_decided_in_this_method": false, "net_moment_μB_per_formula_unit": 0.81, "dimensions_of_bonding": 3, "is_polar": false, "nearest_neighbours_Å": {"Zr–Zn": 2.87, "Sc–Zr": 3.21}, "neighbours": {"Sc": "8 Zr at 3.21 Å and 4 Sc at 3.30 Å [cuboctahedron]", "Zr1": "8 Zn at 2.87 Å and 6 Zr (4 at 3.30 and 2 at 3.35 Å)", "Zr2": "4 Zn at 2.89 Å, 4 Sc at 3.21 Å and 5 Zr (4 at 3.30 and 1 at 3.39 Å)", "Zr3": "8 Zn at 2.88 Å and 6 Zr (4 at 3.30, 1 at 3.35 and 1 at 3.39 Å)", "Zn1": "8 Zr (4 at 2.88 and 4 at 2.89 Å) and 5 Zn (4 at 3.30 and 1 at 3.36 Å)", "Zn2": "8 Zr (4 at 2.87 and 4 at 2.88 Å) and 6 Zn (4 at 3.30, 1 at 3.34 and 1 at 3.36 Å)"}, "shortest_distances_of_other_pairs_Å": {"Sc–Zn": 3.9}, "lowest_mixture_of_other_formulas": [{"formula": "ZrZn", "space_group": "Pm-3m", "share_of_atoms": 0.644, "formation_energy_eV_per_atom": -0.322, "structure_is_from": "the Materials Project"}, {"formula": "ScZr8", "space_group": "P6/mmm", "share_of_atoms": 0.2, "formation_energy_eV_per_atom": -0.02, "structure_is_by_analogy": true}, {"formula": "ScZn", "space_group": "Pm-3m", "share_of_atoms": 0.156, "formation_energy_eV_per_atom": -0.407, "structure_is_from": "the Materials Project"}], "energy_above_that_mixture_meV_per_atom": 47}, "structure": {"cell": {"a": 3.305, "c": 17.874}, "sites": [["Sc", "1a", 0, 0, 0], ["Zr", "1d", 0.5, 0.5, 0.5], ["Zr", "2h", 0.5, 0.5, 0.1229], ["Zr", "2h", 0.5, 0.5, 0.3127], ["Zn", "2g", 0, 0, 0.2183], ["Zn", "2g", 0, 0, 0.4065]], "relaxed_in": "r²SCAN", "before_relaxation": {"source": "a calculated one from the Alexandria database", "space_group": "P4/mmm", "cell": {"a": 3.311, "c": 17.987}, "sites": [["Sc", "1a", 0, 0, 0], ["Zr", "1d", 0.5, 0.5, 0.5], ["Zr", "2h", 0.5, 0.5, 0.1211], ["Zr", "2h", 0.5, 0.5, 0.3116], ["Zn", "2g", 0, 0, 0.2163], ["Zn", "2g", 0, 0, 0.4059]]}}, "notes_on_the_results": {"notes": ["The magnetic order is undecided, since the lowest states are too close to rank with confidence. DFT often gives a metal weak moments that the real one lacks, so this one's may not be real."]}, "run_times": {"relaxation_and_ground_state": ["The learned potential PET-MAD, first guess at the structure, which DFT may not use (10 atoms): 12 s on 4 vCPUs (Intel Xeon).", "r²SCAN single point, 7 runs: from 12 s (10 atoms, 50 k-points, spin-polarised) to 45 s (20 atoms, 81 k-points, spin-polarised, light settings) on 4 vCPUs (AMD EPYC), summing to 2.5 min.", "r²SCAN single point, 7 runs (spin-polarised): from 15 s (10 atoms, 484 k-points) to 2.2 min (40 atoms, 64 k-points, light settings) on 16 vCPUs (AMD EPYC), summing to 4.5 min.", "r²SCAN relaxation, 2 runs (10 atoms, spin-polarised): 16 s (256 k-points, 4 steps) and 23 s (196 k-points, 5 steps) on 16 vCPUs (AMD EPYC).", "r²SCAN single point with band energies (10 atoms, 484 k-points, bands at 141 k-points, spin-polarised): 11 s on 16 vCPUs (AMD EPYC).", "Together these used 95 vCPU-minutes."]}}